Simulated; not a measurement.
{"formula": "Ca5As4", "space_group": "Cmce", "property": "band gap under pressure", "method": {"name": "r²SCAN+rVV10, from cells of slightly less and more volume with the shape and atoms relaxed, at 0 K", "program": "dft", "known_error": "In our tests of r²SCAN on nine mostly stiff crystals without moments, the gap's dE/d ln V was on average 1.0 eV from the measured one and its dE/dP 7 meV per GPa, though a soft crystal's error per GPa can be many times that."}, "caution": "Some of these results are doubtful; see the notes after them.", "values": {"gap_slope_with_pressure_meV_per_GPa": -28.8, "gap_slope_with_log_volume_eV": 1.49, "least_direct_gap_slope_with_log_volume_eV": 0.58, "hydrostatic_bulk_modulus_GPa": 51.8}, "structure": {"cell": {"a": 15.214, "b": 7.676, "c": 7.705}, "sites": [["Ca", "4a", 0, 0, 0], ["Ca", "16g", 0.1469, 0.1686, 0.3364], ["As", "8d", 0.1971, 0, 0], ["As", "8f", 0, 0.1155, 0.6155]], "relaxed_in": "r²SCAN+rVV10", "starting_structure": "a calculated one from the Open Quantum Materials Database"}, "ground_state": {"method": "r²SCAN+rVV10", "program": "dft", "energy_above_hull_meV_per_atom": 0, "band_gap_eV": 0.45, "magnetic_order": "none"}, "notes_on_the_results": {"notes": ["With 2% less and more volume (steps of 0.02 in ln V), and the shape and atoms relaxed, the pressure changes by +1.08 and −1.00 GPa, which is a bulk modulus of 51.8 GPa. Each 1% of volume changes a by 0.36%, b by 0.32% and c by 0.33%.", "The r²SCAN+rVV10 gap changes by −31 meV when squeezed and by +28 meV when stretched, so dE/d ln V is 1.49 eV and dE/dP is −28.8 meV per GPa.", "The least direct gap changes by −13 meV when squeezed and by +10 meV when stretched, so its dE/d ln V is 0.58 eV and its dE/dP is −11.3 meV per GPa.", "A slope of under 1 eV in the volume is within the method's error, so even its sign is unsure.", "The remaining notes are on the crystal's structure and ground state.", "In r²SCAN+rVV10, a gap as narrow as this crystal's is often half the real one, or less."]}, "run_times": {"this_property": ["r²SCAN+rVV10 relaxation in a fixed cell, 6 runs (18 atoms, 90 k-points): from 14 s (1 step) to 24 s (3 steps) on 16 vCPUs (AMD EPYC), summing to 2.0 min.", "r²SCAN+rVV10 single point with band energies, 3 runs (18 atoms, 48 k-points, bands at 34 k-points): 13 to 14 s each on 16 vCPUs (AMD EPYC), summing to 41 s.", "Together these used 42 vCPU-minutes."]}}